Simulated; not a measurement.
{"formula": "NbNiAl", "space_group": "Amm2", "property": "Bader charges", "method": {"name": "r²SCAN, with Bader's analysis of the density", "program": "our DFT code", "known_error": "In our tests on over 100 crystals, our DFT code's and VASP's mean charges of an element differed by 0.01 e in the median, and by about 0.3 e at most, in perchlorates, where our DFT code's match a calculation with all the electrons."}, "notes": ["Sites are numbered by element in the order of the structure's list, and are given only where an element's atoms differ by 0.05 e or more.", "A Bader charge is not an oxidation state: in a salt it's usually smaller, and in an alloy it also counts how the atoms share the space.", "Our own script averages the atoms' charges, and gives any maximum of the density on a bond between two like atoms of a non-metal or metalloid to those atoms.", "Electrons between the atoms, as in an electride, count as an atom's unless the density has a maximum there."], "caution": "The crystal's structure or ground state is in some doubt; see the notes after the results.", "structure": {"cell": {"a": 7.988, "b": 5.02, "c": 8.422}, "sites": [["Nb", "4c", 0.1769, 0, 0], ["Nb", "4c", 0.3038, 0, 0.3271], ["Ni", "2a", 0, 0, 0.4923], ["Ni", "2b", 0.5, 0, 0.822], ["Ni", "4d", 0, 0.2408, 0.2487], ["Al", "4c", 0.2376, 0, 0.6697], ["Al", "4e", 0.5, 0.2426, 0.068]], "relaxed_in": "r²SCAN", "starting_structure": "a calculated one from the Materials Project"}, "values": {"mean_charges_e": {"Nb": 0.66, "Ni": -1.59, "Al": 0.93}, "charges_of_unlike_sites_e": {"Nb1": 0.72, "Nb2": 0.61, "Ni1": -1.03, "Ni2": -3.03, "Ni3": -1.15, "Al1": 1.24, "Al2": 0.62}, "mean_basin_volumes_Å3": {"Nb": 16.0, "Ni": 16.7, "Al": 9.6}}, "ground_state": {"method": "r²SCAN", "program": "our DFT code", "energy_above_hull_meV_per_atom": 32, "magnetic_order": "ferromagnetic", "kind_of_order_is_decided_in_this_method": false}, "notes_on_the_results": {"notes": ["The remaining notes are on the crystal's structure and ground state.", "The crystal lies 32 meV per atom above another structure of this formula, one from Alexandria in space group Imma.", "The magnetic order is undecided, since the lowest states are too close to rank with confidence. DFT often gives a metal weak moments that the real one lacks, so this one's may not be real."]}, "run_times": {"this_property": ["Our DFT code, r²SCAN single point with Bader charges (12 atoms, 600 k-points, spin-polarised): 83 s on 16 vCPUs (AMD EPYC)."]}}